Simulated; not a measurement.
{"formula": "Sr5Ag2Bi5", "space_group": "C2/m", "property": "electric field gradients and quadrupole couplings", "method": {"name": "r²SCAN+rVV10", "program": "dft", "known_error": "In our tests on 74 crystals, 83 quadrupole couplings of various elements lay typically 10% from the measured ones, and within 25% four times in five, though small ones can be far off."}, "notes": ["The gradients are for atoms at rest. Vzz is the tensor's principal value of largest size. A coupling is the size of eQVzz/h, for the isotope's tabulated quadrupole moment Q (Stone, IAEA, INDC(NDS)-0833, 2021, and for Bi arXiv:2503.19488). A site's number counts its element's sites in the structure's order. The gradients are calculated with harder PAW data than usual, which can change the gradients at elements other than Bi by about a tenth.", "Spin–orbit coupling is left out, which can move the gradients at and beside Bi. In our tests it moved some heavy elements' by next to nothing, and Bi's in Bi₂Se₃ by over half."], "caution": "Some of these results are doubtful; see the notes after them.", "structure": {"cell": {"a": 17.216, "b": 4.771, "c": 12.673, "beta": 130.86}, "sites": [["Sr", "2a", 0, 0, 0], ["Sr", "4i", 0.1048, 0, 0.411], ["Sr", "4i", 0.191, 0, 0.8166], ["Ag", "4i", 0.361, 0, 0.7539], ["Bi", "2d", 0, 0.5, 0.5], ["Bi", "4i", 0.2549, 0, 0.3237], ["Bi", "4i", 0.4333, 0, 0.1378]], "relaxed_in": "r²SCAN+rVV10", "starting_structure": "a calculated one from the Alexandria database"}, "values": {"sites": {"Sr1": {"Vzz_1e21_V_per_m2": -2.22, "asymmetry": 0.99, "isotope": "87Sr", "quadrupole_coupling_size_MHz": 16.3, "highest_NQR_line_MHz": 2.49}, "Sr2": {"Vzz_1e21_V_per_m2": 0.79, "asymmetry": 0.96, "isotope": "87Sr", "quadrupole_coupling_size_MHz": 5.84, "highest_NQR_line_MHz": 0.896}, "Sr3": {"Vzz_1e21_V_per_m2": 3.61, "asymmetry": 0.69, "isotope": "87Sr", "quadrupole_coupling_size_MHz": 26.6, "highest_NQR_line_MHz": 4.27}, "Ag": {"Vzz_1e21_V_per_m2": 13.2, "asymmetry": 0.17}, "Bi1": {"Vzz_1e21_V_per_m2": 105, "asymmetry": 0.59, "Vzz_axis": "towards a neighbouring Bi", "isotope": "209Bi", "quadrupole_coupling_size_MHz": 1075, "highest_NQR_line_MHz": 174}, "Bi2": {"Vzz_1e21_V_per_m2": -43.0, "asymmetry": 0.45, "Vzz_axis": "at 87° to its shortest bond (to Ag)", "isotope": "209Bi", "quadrupole_coupling_size_MHz": 438, "highest_NQR_line_MHz": 71.9}, "Bi3": {"Vzz_1e21_V_per_m2": -33.5, "asymmetry": 0.42, "Vzz_axis": "along b", "isotope": "209Bi", "quadrupole_coupling_size_MHz": 342, "highest_NQR_line_MHz": 56.1}}}, "ground_state": {"method": "r²SCAN+rVV10", "program": "dft", "energy_above_hull_meV_per_atom": 34, "magnetic_order": "none"}, "notes_on_the_results": {"notes": ["By Löwdin's projections, Bi1's p orbital along the axis of Vzz holds 0.80 electrons, and the two across it 1.30 each on average; Bi2's p orbital along the axis of Vzz holds 1.43 electrons, and the two across it 1.23 each on average; Bi3's p orbital along the axis of Vzz holds 1.38 electrons, and the two across it 1.26 each on average. These counts move charge from anions to cations, so they compare only between sites with like neighbours, and to about 0.03 electron. They can explain a change of tens of percent in a gradient, but no smaller one.", "At Sr1, Sr2, Sr3 and Ag, a coarser mesh of k-points may change the gradient by up to a quarter, or by 0.04 × 10²¹ V/m² where it is small.", "Where the asymmetry is near 1, Vzz's sign and axis say little."]}, "run_times": {"this_property": ["r²SCAN+rVV10 single point with electric field gradients, 2 runs (12 atoms, 800 eV cutoff): 63 s (540 k-points) and 79 s (288 k-points) on 16 vCPUs.", "r²SCAN+rVV10 single point (12 atoms, 288 k-points): 36 s on 16 vCPUs (AMD EPYC).", "Together these used 47 vCPU-minutes."]}}